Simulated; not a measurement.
{"formula": "RbHgMnCl5", "space_group": "C2/c", "property": "effective masses", "method": {"name": "r²SCAN+U+rVV10 without spin–orbit coupling or phonons, as the bare bands' conductivity masses, averaged over each edge's carriers at 300 K", "program": "The DFT code and BoltzTraP2 26.3.1"}, "notes": ["A carrier's mass is the harmonic mean over directions.", "The distance to the next band is the least at one k-point, among the states within 0.1 eV of the edge.", "Spin–orbit coupling on its heavy atoms can change the masses markedly.", "The moments are held in their order, which a real crystal may have lost at 300 K. Another order, even of nearly the same energy, can halve or double a heavy mass.", "Values are capped at 50 mₑ. A heavier mass is only rough, and the interpolation's noise can make it far too light.", "These masses can depend strongly on the U, and with the same U two codes differed by a quarter in one of our tests. Real carriers in such a crystal may hop as small polarons, which are left out.", "The remaining notes are on the crystal's structure and ground state.", "In our tests on five chlorides and bromides, the gap in r²SCAN with a U was up to 1.5 eV too narrow.", "r²SCAN+U+rVV10 can choose the wrong magnetic order, or give one to a crystal that really has none."], "caution": "Some of these results are doubtful; see the notes after them.", "values": {"electron_mass_mₑ": 0.75, "electron_masses_by_direction_mₑ": {"at 11° from c": 0.54, "along b": 0.88, "at 11° from the normal to the bc plane": 0.99}, "electron_density_of_states_mass_mₑ": 0.73, "effective_density_of_conduction_states_at_300_K_per_cm3": 1.6e+19, "distance_to_the_next_conduction_band_of_its_spin_eV": 0.31, "hole_mass_mₑ": 3.1, "hole_masses_by_direction_mₑ": {"at 7° from the normal to the bc plane": 1.3, "at 7° from c": 5.5, "along b": "over 50"}, "hole_density_of_states_mass_mₑ": 3.7, "effective_density_of_valence_states_at_300_K_per_cm3": 1.8e+20, "distance_to_the_next_valence_band_of_its_spin_eV": 0.07}, "structure": {"cell": {"a": 8.829, "b": 12.199, "c": 9.096, "beta": 110.92}, "sites": [["Rb", "4e", 0, 0.3538, 0.25], ["Hg", "4a", 0, 0, 0], ["Mn", "4e", 0, 0.6847, 0.25], ["Cl", "4e", 0, 0.0845, 0.25], ["Cl", "8f", 0.1213, 0.2046, 0.6102], ["Cl", "8f", 0.1809, 0.4265, 0.9518]], "relaxed_in": "r²SCAN+U+rVV10 (U = 1.7 eV on Mn)", "starting_structure": "a calculated one from the Alexandria database"}, "ground_state": {"method": "r²SCAN+U+rVV10", "program": "dft", "energy_above_hull_meV_per_atom": 60, "magnetic_order": "antiferromagnetic"}, "notes_on_the_results": {"notes": ["Holes: 1.29 mₑ at 7° from the normal to the bc plane, 5.46 at 7° from c and 140 along b, with a harmonic mean of 3.10. Their density-of-states mass, with all bands and valleys, is 3.68 mₑ. At the edge's own wavevector, the next band of its spin lies 0.24 eV lower. Among the states within 0.1 eV of the edge, that vertical distance falls to about 0.07 eV.", "The magnetic cell is twice as large as the crystal's primitive cell. That folds the bands, so the next band can be the same one, brought from another wavevector."], "on_the_method": {"known_error": "We have no test on magnets or on bands as narrow as its holes', whose masses depend strongly on the functional and the U, and whose real carriers often hop as small polarons."}}, "run_times": {"this_property": ["r²SCAN+U+rVV10 single point with band energies, 7 runs (32 atoms, 48 k-points, spin-polarised): from 76 s (bands at 22 k-points) to 5.8 min (bands at 160 k-points) on 16 vCPUs, summing to 21 min.", "BoltzTraP2, band interpolation and Boltzmann transport (32 atoms, 18 bands, 390 irreducible k-points): 5 s on 4 vCPUs (Intel Xeon).", "Together these used 5.7 vCPU-hours."]}}